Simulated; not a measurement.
{"property": "core-level binding energies and their shifts (XPS)", "molecule": "C2H6", "molecule_name": "ethane", "structure_from": "One conformer of a single free molecule, which r²SCAN+rVV10 in our DFT code relaxed from the learned potential OrbMol's. Some such vapours are largely dimers, and some of these compounds may never have been made.", "series": ["Core levels of ethyl compounds, EtX, as free molecules, changing the head group X", "Core levels of the C2 hydrocarbons, as free molecules, changing the order of the C–C bond", "Core levels of the straight alkanes, as free molecules, changing the chain's length"], "definition": "A binding energy is the energy that takes one electron out of that atom's core shell, with the other electrons relaxed and the nuclei held, as in the main line of an X-ray photoelectron spectrum (XPS). It counts from the vacuum level. A shift is this line less the other, so that a positive one is a higher binding energy. Its initial-state part is the change in the depth of the shell's Kohn–Sham level without a hole, and its final-state part is the rest, which is negative where the hole is better screened. Satellites, multiplets and vibrations are left out.", "method": "Plane-wave PAW DFT in VASP 6.6.1, in r²SCAN, HSE06, RPBE and PBEsol, all on that one structure, with a cutoff of 450 eV, real-space projectors, Gaussian smearing of 0.05 eV and a cube 14 Å wide, with the Coulomb kernel cut off. The PAW files are C and H. Each energy is the difference of two self-consistent total energies, with and without the hole (ΔSCF). The hole is spherical and has no spin, and the rest of the core is frozen. The runs have no spin. The electron leaves the molecule. With a hole the bands' fillings are held, with few or no empty bands, so VASP's warnings of too few bands and of their order are expected. The energy is minimised until a step gains under 3 meV, or for at most 40 steps (twice, if those still gain over 30), in PBEsol from the ground state's orbitals, and then in each other functional from the last one's. That aims at the state which grows out of the ground state, though where the hole pulls an empty level down, electrons can drift into it. Charges are Bader's, from critic2, and count the hole's own. They're only a rough guide to a shift, since a hole makes its atom's basin swell, and the border between two atoms of one element moves easily.", "scale": "The calculation gives only differences, so each functional is made to match one measured line of each element, which no shift depends on: C 1s at 290.84 eV in CH4 gas (as given by Wang and Chong, 2025).", "known_errors": "Our lab check was on free molecules. r²SCAN missed 90 measured shifts between two gases or two atoms of one by 0.14 eV on average, or 7% of their mean size (HSE06 by 0.16 eV, RPBE by 0.21 eV and PBEsol by 0.17 eV), and by 0.8 at most, and had the right sign in 86 of the 86 of 0.2 eV or more. That met our own marks. On the molecules by which we chose the PAW files, r²SCAN's shifts differed on average from those of all-electron PySCF, whose whole core relaxes, by 0.05 eV for C (1%; 10 molecules; 0.03 eV in the final-state part alone). A line also depends on its structure: bonds 0.02 Å shorter moved one molecule's Hf 4f by 0.22 eV.", "second_code": "PySCF repeated the shifts on the same structures, also with a spherical hole that has no spin, but always in the line's own shell, and with the whole core relaxed. Its r²SCAN has all electrons, scalar relativity (X2C), and Dyall's triple-zeta basis, with its core functions on the hole's atom. That missed 84 of our check's measured shifts by 0.14 eV on average, or 7%, where VASP's r²SCAN missed them by 0.13. Its CCSD(T) correlates the valence of a Hartree–Fock state, in which our own script holds the hole as a fixed potential. It has no relativity, and def2-TZVP, which is uncontracted on the hole's atom. That missed 59 of our check's measured shifts by 0.07 eV on average, or 3%, where VASP's r²SCAN missed them by 0.10.", "lines": [{"line": "C 1s", "atom": "C1", "which_is": "C bonded to 3 H and C", "atoms_like_it_with_itself": 2, "bond_lengths_ang": {"H": [1.09, 1.09, 1.09], "C": [1.52]}, "binding_energy_eV": {"r²SCAN": 290.72, "HSE06": 290.73, "RPBE": 290.7, "PBEsol": 290.76}, "shifts": [{"from": "free CH4's C bonded to 4 H", "eV": {"r²SCAN": -0.12, "HSE06": -0.11, "RPBE": -0.14, "PBEsol": -0.08}, "initial-state_part_in_r²SCAN_eV": 0.2, "final-state_part_in_r²SCAN_eV": -0.32}], "that_shift_in_PySCF": {"eV": {"r²SCAN": -0.12, "CCSD(T)": -0.14}}, "in_r²SCAN": {"bader_charge_without_and_with_the_hole_e": [0.03, -1.09]}}], "agreement_of_the_functionals": {"shifts_whose_sign_they_agree_on": 0, "shifts_whose_sign_they_disagree_on": 0, "other_shifts_within_0.1_eV_of_zero_in_one_or_more": 1, "their_mean_span": "0.05 eV, or 44% of the shifts' mean size"}, "structure": {"about": "In Å. The atoms with lines are numbered.", "atoms": ["C1 0.00 0.00 0.00", "C 1.52 0.12 -0.06", "H 1.99 -0.48 0.73", "H 1.84 1.15 0.07", "H 1.91 -0.24 -1.01", "H -0.39 0.35 0.96", "H -0.32 -1.03 -0.13", "H -0.47 0.59 -0.78"]}, "run_times": ["a molecule's ground state and core hole in PySCF, in r²SCAN (8 atoms): 14 s on 16 vCPUs (AMD EPYC).", "a molecule's ground state and core hole in PySCF, in CCSD(T) (8 atoms): 24 s on 16 vCPUs (AMD EPYC)."]}